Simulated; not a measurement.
{"formula": "C9H6N6", "space_group": "P-1", "property": "effective masses", "method": {"name": "r²SCAN+rVV10 without spin–orbit coupling or phonons, as the bare bands' conductivity masses, averaged over each edge's carriers at 300 K", "program": "The DFT code and BoltzTraP2 26.3.1", "known_error": "We have no test on crystals of molecules or on bands as narrow as its electrons', whose masses depend strongly on the functional, and whose real carriers often hop as small polarons."}, "notes": ["A carrier's mass is the harmonic mean over directions.", "The distance to the next band is the least at one k-point, among the states within 0.1 eV of the edge.", "Coordinates of k are in the reciprocal axes of the conventional cell.", "The remaining notes are on the crystal's structure and ground state.", "In a crystal of molecules, the gap in r²SCAN+rVV10 was typically 35 to 45% narrower than by G₀W₀ in our tests."], "structure": {"cell": {"a": 6.991, "b": 8.226, "c": 8.738, "alpha": 100.91, "beta": 112.72, "gamma": 109.93}, "sites": [["C", "2i", 0.0371, 0.321, 0.4606], ["C", "2i", 0.1273, 0.8218, 0.699], ["C", "2i", 0.145, 0.8932, 0.4725], ["C", "2i", 0.1781, 0.9773, 0.2183], ["C", "2i", 0.3242, 0.5949, 0.0382], ["C", "2i", 0.3276, 0.1391, 0.2223], ["C", "2i", 0.3311, 0.579, 0.1929], ["C", "2i", 0.4129, 0.1854, 0.4928], ["C", "2i", 0.4174, 0.1417, 0.7591], ["H", "2i", 0.0431, 0.846, 0.1134], ["H", "2i", 0.1667, 0.4553, 0.4851], ["H", "2i", 0.1798, 0.8382, 0.8364], ["H", "2i", 0.2176, 0.49, 0.9046], ["H", "2i", 0.2423, 0.4671, 0.2253], ["H", "2i", 0.3467, 0.1693, 0.1123], ["N", "2i", 0.0249, 0.2756, 0.6025], ["N", "2i", 0.235, 0.0069, 0.3952], ["N", "2i", 0.2446, 0.9625, 0.6552], ["N", "2i", 0.474, 0.2689, 0.3944], ["N", "2i", 0.4825, 0.7706, 0.0693], ["N", "2i", 0.5002, 0.249, 0.6746]], "relaxed_in": "r²SCAN+rVV10", "starting_structure": "a measured one from the Crystallography Open Database"}, "values": {"electron_mass_mₑ": 4.7, "electron_masses_by_direction_mₑ": {"at 9° from the normal to the bc plane": 2.7, "at 12° from [011]": 4.6, "at 4° from [01−1]": 17}, "electron_density_of_states_mass_mₑ": 6.8, "effective_density_of_conduction_states_at_300_K_per_cm3": 4.4e+20, "conduction_bottom_at": "near k = (0.1, −0.41, 0.18)", "distance_to_the_next_conduction_band_eV": 0.12, "hole_mass_mₑ": 1.9, "hole_masses_by_direction_mₑ": {"at 11° from the normal to the ac plane": 0.99, "at 21° from [101]": 2.5, "at 7° from [10−1]": 5.6}, "hole_density_of_states_mass_mₑ": 2.1, "effective_density_of_valence_states_at_300_K_per_cm3": 7.6e+19, "valence_top_at": "Γ", "distance_to_the_next_valence_band_eV": 0.17}, "ground_state": {"method": "r²SCAN+rVV10", "program": "dft", "energy_above_hull_meV_per_atom": 249, "magnetic_order": "none"}, "run_times": {"this_property": ["r²SCAN+rVV10 single point with band energies, 6 runs (42 atoms, 36 k-points): from 7 s (bands at 1 k-point) to 45 s (bands at 320 k-points) on 16 vCPUs (AMD EPYC), summing to 2.3 min.", "BoltzTraP2, band interpolation and Boltzmann transport (42 atoms, 8 bands, 592 irreducible k-points): 7 s on 4 vCPUs (AMD EPYC).", "Together these used 38 vCPU-minutes."]}}